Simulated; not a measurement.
{"formula": "Na2ZnBe2O4", "space_group": "C2/m", "property": "refractive index and optical absorption", "method": {"name": "r²SCAN by independent particles, moved to HSE06's gap, without excitons, local fields, phonons or spin–orbit coupling", "program": "dft", "known_error": "In our tests on 54 crystals with direct gaps over 1.2 eV, it missed the refractive index measured below the gap by 3% on average, while Abbe numbers were about a quarter too high, and absorption near the edge was often only half the measured."}, "notes": ["The remaining notes are on the crystal's structure and ground state.", "The gap in r²SCAN is typically 20 to 30% too narrow, by our tests."], "values": {"refractive_index_at_long_wavelengths": 1.67, "electronic_permittivity": 2.8, "refractive_index_at_589_nm": 1.69, "refractive_index_at_589_nm_by_polarisation": {"at 45° from c": 1.66, "along b": 1.69, "at 20° from a": 1.73}, "birefringence_at_long_wavelengths": 0.07, "birefringence_at_589_nm": 0.076, "abbe_number": 52, "onset_of_direct_absorption_at_1_per_μm_eV": 5.66, "onset_above_band_gap_eV": 1.46, "onset_of_direct_absorption_at_10_per_μm_eV": 6.26, "direct_absorption_at_589_nm_per_μm": 0, "efficiency_of_an_ideal_solar_cell_0.5_μm_thick_by_direct_absorption_percent": 0.0}, "structure": {"cell": {"a": 11.819, "b": 2.883, "c": 5.792, "beta": 115.7}, "sites": [["Na", "4i", 0.1194, 0, 0.5342], ["Zn", "2a", 0, 0, 0], ["Be", "4i", 0.3248, 0, 0.0173], ["O", "4i", 0.2221, 0, 0.1504], ["O", "4i", 0.469, 0, 0.2125]], "relaxed_in": "r²SCAN", "starting_structure": "a calculated one from the Alexandria database"}, "ground_state": {"method": "r²SCAN", "program": "dft", "energy_above_hull_meV_per_atom": 64, "magnetic_order": "none"}, "notes_on_the_results": {"notes": ["Every transition is moved up by 1.11 eV, which makes the least direct gap 4.20 eV, as in HSE06. That is also its band gap.", "The transition across r²SCAN's least direct gap, at Γ, is forbidden or nearly so: its Kane energy 2|p|²/m is under 0.01 eV. The first transition at that point whose mean Kane energy is 1 eV or more lies 1.46 eV higher.", "Direct absorption that is under 1 per μm, but can still matter in a thick piece, begins at the least direct gap of 4.20 eV.", "Some polarisation reaches 1 per μm at 5.63 eV, and at 6.15 eV all of them do, a spread of 0.51 eV. The first polarisation lies along b and the last at 56° from c, 90° apart.", "The onsets share the error of HSE06's gap. In our tests on crystals other than halides to which it gave 4 to 6 eV, HSE06 missed 14 measured band gaps by 0.4 eV on average, nearly always too narrow, and 28 edges of absorption by as much, either way."]}, "run_times": {"this_property": ["HSE06 single point with band energies (9 atoms, 80 k-points, bands at 2 k-points): 8 s on 16 vCPUs (Intel Xeon).", "r²SCAN single point with independent-particle optics (9 atoms, 200 k-points, 100-point k-mesh for the optics, 52 bands, k·p interpolation between the k-points): 32 s on 4 vCPUs (Intel Xeon).", "r²SCAN single point with independent-particle optics (9 atoms, 200 k-points, 1 k-point for the optics, 14 empty bands): 18 s on 4 vCPUs (Intel Xeon).", "Together these used 5.5 vCPU-minutes."]}}